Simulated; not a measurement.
{"formula": "Y6Ag5Ge", "space_group": "Cmmm", "property": "plasma frequency and Fermi velocity", "method": {"name": "r²SCAN", "program": "The DFT code and BoltzTraP2 26.3.1", "known_error": "In our tests on 28 metals, its plasma frequencies missed the measured ones by 13% in the median and were mostly too high, most of all in the magnets Fe and FeSn, at 1.7 and 2.6 times the measured."}, "notes": ["BoltzTraP2 interpolated the bands from 6182 irreducible k-points. The sums over the Fermi surface are at 300 K, without spin–orbit coupling. The plasma frequency is Drude's, unscreened. All electrons are taken to have one mean free path λ, which isn't calculated. Correlations that make electrons heavier are left out."], "structure": {"cell": {"a": 5.088, "b": 15.421, "c": 7.223}, "sites": [["Y", "4k", 0, 0, 0.2559], ["Y", "8n", 0, 0.3355, 0.2494], ["Ag", "2b", 0.5, 0, 0], ["Ag", "4i", 0, 0.1664, 0], ["Ag", "4j", 0, 0.1761, 0.5], ["Ge", "2c", 0.5, 0, 0.5]], "relaxed_in": "r²SCAN", "starting_structure": "a calculated one from the Alexandria database"}, "values": {"plasma_frequency_eV": 2.96, "rms_fermi_velocity_1e5_m_per_s": 3.65, "resistivity_times_mean_free_path_1e-16_ohm_m2": 21.9, "lowest_plasma_frequency_eV": 2.62, "highest_plasma_frequency_eV": 3.29, "resistivity_times_mean_free_path_along_best_axis_1e-16_ohm_m2": 17.8, "resistivity_times_mean_free_path_along_worst_axis_1e-16_ohm_m2": 27.6}, "ground_state": {"method": "r²SCAN", "program": "dft", "energy_above_hull_meV_per_atom": 36, "magnetic_order": "none"}, "notes_on_the_results": {"notes": ["The plasma frequency is 3.29 eV along a, 2.93 along b and 2.62 along c, with a root mean square of 2.96. On their own k-mesh, these sums have 0.59 states per eV and atom at the Fermi level.", "The resistivity times λ is 17.8 × 10⁻¹⁶ Ω m² along a, 22.5 along b and 27.6 along c, with a harmonic mean of 21.9."]}, "run_times": {"this_property": ["r²SCAN single point with band energies, 17 runs (12 atoms, 160 k-points): from 8 s (bands at 60 k-points) to 62 s (bands at 1,030 k-points) on 16 vCPUs (AMD EPYC), summing to 9.2 min.", "BoltzTraP2, band interpolation and Boltzmann transport, 5 runs (12 atoms, 8 bands): from 3 s (60 irreducible k-points) to 29 s (2,290 irreducible k-points) on 4 vCPUs (AMD EPYC), summing to 44 s.", "BoltzTraP2, band interpolation and Boltzmann transport (12 atoms, 8 bands, 6,182 irreducible k-points): 2.5 min on 32 vCPUs (AMD EPYC).", "Together these used 3.9 vCPU-hours."]}}